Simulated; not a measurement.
{"formula": "PbZrO3", "space_group": "Imma", "property": "infrared spectrum", "method": {"name": "r²SCAN, from the harmonic vibrations at Γ and the Born charges", "program": "dft", "known_error": "In our tests of r²SCAN on 200 measured infrared and Raman lines of 41 crystals, half of the frequencies were within 1.6% and nine in ten within 7%, soft ones worst, but no intensity was compared with a measurement."}, "notes": ["By symmetry, the optical modes are 3Ag + 2B1g + 3B2g + 4B3g, seen in Raman spectra alone; 5B1u + 4B2u + 4B3u, seen in infrared spectra alone; and 2Au, seen in neither.", "Only a few kinds of bond are examined in naming a mode's motion, so it may also stretch others.", "The lines are at their harmonic, transverse frequencies, and a negative one is imaginary. Stability away from Γ wasn't calculated. Intensities are areas, averaged over directions and for a mole of the formula as it's written. A relative one has the largest as 100, and is null where symmetry forbids the line. Brackets give the direction of the field that is absorbed. Only the main shares of the kinetic energy are given.", "The values leave out spin–orbit coupling.", "The remaining notes are on the crystal's structure and ground state.", "The gap in r²SCAN is typically 20 to 30% too narrow, by our tests.", "With spin–orbit coupling a gap in r²SCAN is usually too narrow, so it needn't be nearer the real one than the gap without."], "caution": "Some of these results are doubtful; see the notes after them.", "values": {"infrared_active_lines": 13, "strongest_line_cm-1": null, "as_calculated_for_the_unstable_structure": {"strongest_line_cm-1": 175, "its_intensity_km_per_mol": 1243, "total_intensity_km_per_mol": 7363, "highest_polar_longitudinal_frequency_cm-1": 646, "lines": [{"frequency_cm-1": -67, "symmetry": "B3u (∥ a)", "relative_intensity": 62, "raman_active": false, "kinetic_energy": "O 59%, Pb 31%"}, {"frequency_cm-1": 44, "symmetry": "B2g", "relative_intensity": null, "raman_active": true, "kinetic_energy": "Pb 94%"}, {"frequency_cm-1": 51, "symmetry": "B1u (∥ c)", "relative_intensity": 57, "raman_active": false, "kinetic_energy": "O 51%, Pb 34%"}, {"frequency_cm-1": 66, "symmetry": "B3g", "relative_intensity": null, "raman_active": true, "kinetic_energy": "Pb 99%"}, {"frequency_cm-1": 71, "symmetry": "Ag", "relative_intensity": null, "raman_active": true, "kinetic_energy": "Pb 99%"}, {"frequency_cm-1": 79, "symmetry": "B2u (∥ b)", "relative_intensity": 41, "raman_active": false, "kinetic_energy": "O 45%, Pb 36%, Zr 19%"}, {"frequency_cm-1": 102, "symmetry": "B1g", "relative_intensity": null, "raman_active": true, "kinetic_energy": "O 100%"}, {"frequency_cm-1": 136, "symmetry": "B2g", "relative_intensity": null, "raman_active": true, "kinetic_energy": "O 96%"}, {"frequency_cm-1": 171, "symmetry": "B3u (∥ a)", "relative_intensity": 7, "raman_active": false, "kinetic_energy": "O 98%"}, {"frequency_cm-1": 175, "symmetry": "B2u (∥ b)", "relative_intensity": 100, "raman_active": false, "kinetic_energy": "Zr 56%, O 41%"}, {"frequency_cm-1": 179, "symmetry": "B3u (∥ a)", "relative_intensity": 64, "raman_active": false, "kinetic_energy": "Zr 61%, O 31%"}, {"frequency_cm-1": 183, "symmetry": "B1u (∥ c)", "relative_intensity": 84, "raman_active": false, "kinetic_energy": "Zr 63%, O 32%"}, {"frequency_cm-1": 226, "symmetry": "Au", "relative_intensity": null, "raman_active": false, "kinetic_energy": "O 99%"}, {"frequency_cm-1": 246, "symmetry": "Ag", "relative_intensity": null, "raman_active": true, "kinetic_energy": "O 100%"}, {"frequency_cm-1": 275, "symmetry": "B1u (∥ c)", "relative_intensity": 3, "raman_active": false, "kinetic_energy": "O 76%, Zr 24%"}, {"frequency_cm-1": 277, "symmetry": "Au", "relative_intensity": null, "raman_active": false, "kinetic_energy": "Zr 99%"}, {"frequency_cm-1": 290, "symmetry": "B2u (∥ b)", "relative_intensity": 9, "raman_active": false, "kinetic_energy": "Zr 97%"}, {"frequency_cm-1": 301, "symmetry": "B1u (∥ c)", "relative_intensity": 7, "raman_active": false, "kinetic_energy": "Zr 71%, O 29%"}, {"frequency_cm-1": 307, "symmetry": "B3g", "relative_intensity": null, "raman_active": true, "kinetic_energy": "O 99%"}, {"frequency_cm-1": 315, "symmetry": "B2g", "relative_intensity": null, "raman_active": true, "kinetic_energy": "O 98%"}, {"frequency_cm-1": 345, "symmetry": "Ag", "relative_intensity": null, "raman_active": true, "kinetic_energy": "O 99%"}, {"frequency_cm-1": 461, "symmetry": "B2u (∥ b)", "relative_intensity": 54, "raman_active": false, "kinetic_energy": "O 98%", "motion": "stretches Zr–O"}, {"frequency_cm-1": 467, "symmetry": "B3u (∥ a)", "relative_intensity": 56, "raman_active": false, "kinetic_energy": "O 98%", "motion": "stretches Zr–O"}, {"frequency_cm-1": 495, "symmetry": "B1u (∥ c)", "relative_intensity": 49, "raman_active": false, "kinetic_energy": "O 98%", "motion": "stretches Zr–O"}, {"frequency_cm-1": 532, "symmetry": "B3g", "relative_intensity": null, "raman_active": true, "kinetic_energy": "O 100%", "motion": "stretches Zr–O"}, {"frequency_cm-1": 533, "symmetry": "B1g", "relative_intensity": null, "raman_active": true, "kinetic_energy": "O 100%", "motion": "stretches Zr–O"}, {"frequency_cm-1": 776, "symmetry": "B3g", "relative_intensity": null, "raman_active": true, "kinetic_energy": "O 100%", "motion": "stretches Zr–O"}]}}, "structure": {"cell": {"a": 5.857, "b": 8.196, "c": 5.897}, "sites": [["Pb", "4e", 0, 0.25, 0.481], ["Zr", "4a", 0, 0, 0], ["O", "4e", 0, 0.25, 0.9249], ["O", "8g", 0.25, 0.0455, 0.25]], "relaxed_in": "r²SCAN", "starting_structure": "a calculated one from the Open Quantum Materials Database"}, "ground_state": {"method": "r²SCAN", "program": "dft", "energy_above_hull_meV_per_atom": 47, "magnetic_order": "none"}, "notes_on_the_results": {"notes": ["The second strongest line, at 183 cm⁻¹, is 84% as strong as the strongest, so a small error could make them change places. No line or strength counts as a value, since the structure is unstable.", "The Born charges, as means over directions and each element's atoms, are 3.60 for Pb, 5.93 for Zr and −3.18 for O. A line's dipole needn't follow from the mean Born charges, since their principal values run from −4.65 to −2.18 for O.", "An imaginary frequency means that in r²SCAN the crystal would distort along that vibration. Moving the atoms along the vibration at 67i cm⁻¹ would lower the space group to Ima2.", "The remaining notes are on the crystal's structure and ground state.", "Another structure of this formula, a measured one (COD 2003071) in space group Pbam, lies 13 meV per atom below the crystal."]}, "run_times": {"this_property": ["r²SCAN DFPT Γ-point phonons, permittivity and Born charges with their ground state (10 atoms, 5×5×5 k-mesh, further k-points of its own for the field's response): 30 s on 16 vCPUs (AMD EPYC)."]}}